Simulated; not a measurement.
{"formula": "SrLa5Se6", "space_group": "C2/m", "property": "relaxed structure and formation energy", "method": {"name": "r²SCAN+rVV10", "program": "dft"}, "notes": ["A learned potential took the relaxation's first steps, and DFT finished it. No distortion of lower symmetry was looked for, except any that an order of spins or orbitals brings, so the crystal may be unstable against one.", "The hull is built from a list of measured and predicted phases of these elements, in the same method. Most of those were relaxed by a learned potential and then loosely by DFT, which in a few left the potential's cell as it was.", "The states at the Fermi level are averaged over about 0.1 eV.", "A label such as La1 counts that element's sites, in the structure's order.", "The formation energy is relative to fcc Sr (ferromagnetic in r²SCAN+rVV10, unlike the real metal; the moments lower that metal by about 8 meV per Sr atom), double hcp La and trigonal Se.", "Our list of phases has no other structure of this formula, so none was compared."], "structure": {"cell": {"a": 7.466, "b": 12.942, "c": 7.47, "beta": 109.52}, "sites": [["Sr", "2a", 0, 0, 0], ["La", "2d", 0, 0.5, 0.5], ["La", "4g", 0, 0.3335, 0], ["La", "4h", 0, 0.1659, 0.5], ["Se", "4i", 0.2499, 0, 0.7512], ["Se", "8j", 0.2501, 0.3334, 0.7494]], "relaxed_in": "r²SCAN+rVV10", "before_relaxation": {"source": "a calculated one from the Alexandria database", "space_group": "C2/m", "cell": {"a": 7.493, "b": 12.994, "c": 7.503, "beta": 109.46}, "sites": [["Sr", "2a", 0, 0, 0], ["La", "2d", 0, 0.5, 0.5], ["La", "4g", 0, 0.3332, 0], ["La", "4h", 0, 0.1658, 0.5], ["Se", "4i", 0.2508, 0, 0.7507], ["Se", "8j", 0.2492, 0.333, 0.7487]]}}, "values": {"formation_energy_eV_per_atom": -2.271, "energy_above_hull_meV_per_atom": 22, "cohesive_energy_eV_per_atom": 5.55, "band_gap_eV": 0.0, "states_at_fermi_level_per_eV_per_atom": 0.51, "unenhanced_sommerfeld_coefficient_mJ_per_K2_per_mol_of_atoms": 1.21, "density_g_per_cm3": 6.13, "volume_Å3_per_atom": 28.34, "magnetic_order": "none", "dimensions_of_bonding": 3, "is_polar": false, "nearest_neighbours_Å": {"La–Se": 3.04, "Sr–Se": 3.04}, "neighbours": {"Sr": "6 Se (2 at 3.04 and 4 at 3.05 Å) [SrSe₆ octahedron]", "La1": "6 Se (4 at 3.05 and 2 at 3.06 Å) [LaSe₆ octahedron]", "La2": "6 Se (2 at 3.04 and 4 at 3.05 Å) [LaSe₆ octahedron]", "La3": "6 Se (2 at 3.04, 2 at 3.05 and 2 at 3.06 Å) [LaSe₆ octahedron]", "Se1": "1 Sr at 3.04 Å and 5 La (4 at 3.04 and 1 at 3.06 Å)", "Se2": "5 La (4 at 3.05 and 1 at 3.06 Å) and 1 Sr at 3.05 Å"}, "lowest_mixture_of_other_formulas": [{"formula": "LaSe", "space_group": "Fm-3m", "share_of_atoms": 0.833, "formation_energy_eV_per_atom": -2.274, "structure_is_from": "the Materials Project"}, {"formula": "SrSe", "space_group": "Fm-3m", "share_of_atoms": 0.167, "formation_energy_eV_per_atom": -2.388, "structure_is_from": "the Materials Project"}], "energy_above_that_mixture_meV_per_atom": 22}, "notes_on_the_results": {"notes": ["Through its 6 Se, Sr shares edges with 12 La, and corners with 6 La. Through their 6 Se, La1 and La3 each share edges with 2 Sr and 10 La, and corners with 2 Sr and 4 La (La–Se–La 180°). Through its 6 Se, La2 shares edges with 3 Sr and 9 La, and corners with 6 La (La–Se–La 180°).", "The relaxed crystal is itself among the listed phases, one from Alexandria.", "No lower state came from starting with parallel or opposed spins."], "on_the_method": {"known_error": "On compounds with a large volume per atom in our tests, it missed measured formation enthalpies by 0.06 eV per atom and volumes by 1.7% on average. Its competing phases and elements may have used any of our builds. Put on one zero, their energies agreed within 0.13 meV per atom in nine of ten, but about one magnetic run in fifty ended in another state."}}, "run_times": {"relaxation_and_ground_state": ["The learned potential PET-MAD, first guess at the structure, which DFT may not use (12 atoms): 15 s on 4 vCPUs (Intel Xeon).", "r²SCAN+rVV10 single point (12 atoms, 3×3×3 k-mesh, spin-polarised): 27 s on 4 vCPUs (AMD EPYC).", "r²SCAN+rVV10 single point, 10 runs (12 atoms): from 9 s (96 k-points, light settings) to 21 s (288 k-points) on 16 vCPUs (AMD EPYC), summing to 2.2 min.", "r²SCAN+rVV10 relaxation, 2 runs (12 atoms, 4 steps): 16 s (5×5×5 k-mesh) and 31 s (288 k-points) on 16 vCPUs (AMD EPYC).", "r²SCAN+rVV10 single point with band energies (12 atoms, 135 k-points, bands at 211 k-points): 23 s on 16 vCPUs (AMD EPYC).", "Together these used 56 vCPU-minutes."]}}